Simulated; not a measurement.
{"reaction": "InMe2(Me-amd) → InMe(Me-amd) + Me", "what": "Loss of Me from (N,N'-dimethylacetamidinato)dimethylindium as a radical, in the gas", "ligands": {"Me": "methyl", "Me-amd": "N,N'-dimethylacetamidinato"}, "about": "Each species is calculated as one uncharged molecule in vacuum, in its lowest form found, whatever its form in a real solid, liquid or vapour. Molecules are chosen to fill series, and some have never been made.", "series": ["Loss of Me from MMe2(Me-amd) as a radical, in the gas", "Loss of Me from InMe2Z as a radical, in the gas"], "method": {"program": "The DFT code, in Gaussian basis sets, with all electrons and scalar relativity (X2C).", "structures": "Shapes, conformers and spins were searched with the learned potential OrbMol-v2. The lowest few of each spin were then relaxed in PBE0-D3(BJ), which also gave the harmonic vibrations. That used x2c-TZVPPall on C and H, and the energies' basis on other atoms.", "energies": "Single points on those structures, each with a search for lower electronic states, in x2c-TZVPPall (quadruple zeta from K on) with added diffuse functions, and with no counterpoise correction. Open shells are unrestricted, and so is a singlet where that lowers it. Each species has the spin that is lowest in ωB97M-V, which is the main method. ωB97M(2) is a double hybrid.", "CCSD(T)": "On restricted Hartree–Fock orbitals, in x2c-TZVPPall, plus MP2's change on going to x2c-QZVPPall with added diffuse functions. Hf to Hg instead have cc-pwCVTZ-PP and cc-pwCVQZ-PP, with core potentials. The valence is correlated, with any shells just under it, and the rest is frozen. It isn't extrapolated to a complete basis.", "thermal_terms": "An ideal gas at 1 bar, of rigid rotors with PBE0-D3(BJ)'s unscaled harmonic vibrations. The entropy of modes under about 100 cm⁻¹ is damped by Grimme's formula. Only one conformer counts, so entropies and free energies of floppy molecules are rough. All the methods share these terms, and the spin–orbit shift.", "charges_and_bond_orders": "Intrinsic charges and spin populations come from the DFT code's own form of intrinsic atomic orbitals, and bond orders are Wiberg–Mayer indices in similar orbitals.", "spin_orbit_coupling": "Its shift is that of self-consistent two-component PBE0, in a triple-zeta basis with spin–orbit core potentials on heavy atoms. A light degenerate radical has its first-order lowering instead, and a free F, Cl or Br atom has its hydride's shift plus that lowering (an atom's from the DFT code's built-in PBE atom)."}, "check_against_measurements": "This reaction counts as unchecked, as the check had too few cases like it. On 36 measured main-group bond enthalpies (nearly all to H, halogens or alkyls, and none of them to Ga or In), ωB97M-V is off by a mean of 10 kJ/mol (3.1%), and passes the marks that were set beforehand.", "check_of_the_search": "Of 139 random reactions that were searched again, with 2.5 times the effort and other random starts, 0 of 263 species and 2 of 32 saddles came out over 4 kJ/mol lower. The largest fall in a barrier was 41 kJ/mol (13%). The reaction enthalpies moved by a mean of 0.1 kJ/mol (0.04%). That leaves out 1 whose repeat hadn't ended.", "products_less_reactants": {"enthalpy_at_298_K_kJ_per_mol": {"ωB97M-V": 277.5, "PBE0-D3(BJ)": 264.5, "r²SCAN-D4": 245.3, "ωB97M(2)": 277.0, "CCSD(T)": 273.1}, "agreement": "The 5 values agree on its sign. They span 32 kJ/mol, or 12% of ωB97M-V's.", "its_parts_kJ_per_mol": {"ωB97M-V electronic energy": 290.6, "spin–orbit shift": 0.1, "PBE0-D3(BJ) zero-point energy": -16.8, "heating to 298 K": 3.6}, "PBE0-D3(BJ)_entropy_at_298_K_J_per_mol_K": 159, "ωB97M-V_Gibbs_energy_at_1_bar_kJ_per_mol": {"298 K": 230, "500 K": 196, "700 K": 162}, "D3(BJ)_dispersion's_part_of_PBE0's_value_kJ_per_mol": 7.2}, "the_broken_bond_in_PBE0-D3(BJ)": {"ligand": "Me", "distances_Å": {"In–C": 2.154}, "bond_order": 0.84, "relaxed_force_constant_N_per_m": 191, "ligand's_intrinsic_charge_e": -0.33, "ligand's_Bader_charge_e": -0.4, "electronic_energy_to_part_the_unrelaxed_fragments_kJ_per_mol": 311, "their_relaxation_afterwards_kJ_per_mol": {"the rest": -1, "the ligand": -33}}, "ceilings_on_the_rate": {"method": "A rough ceiling, as no path was searched: the equilibrium constant, times the rate at which the two products would rejoin if every collision of hard spheres 5 Å across did so, and at most kT/h. A barrier to rejoining, a change of spin or the need to line up makes the real rate lower, perhaps by powers of ten. It's the forward rate alone, in the high-pressure limit, so a small molecule at a reactor's pressure can be far slower, and a surface far faster. The rates aren't checked against measurements, and an error of 10 kJ/mol changes one 8-fold at 300 °C. The methods share their entropies, whose error can be tenfold too, and isn't in the spread.", "200 °C": {"log10_of_the_rate_per_s": {"ωB97M-V": -12.2, "PBE0-D3(BJ)": -10.7, "r²SCAN-D4": -8.6, "ωB97M(2)": -12.1, "CCSD(T)": -11.7}, "spread_across_methods_in_powers_of_ten": 3.6, "in_ωB97M-V": {"set_by": "the products' parting", "ΔH_kJ_per_mol": 277, "log10_of_the_prefactor_of_exp(−ΔH/RT)_per_s": 18.5}}, "300 °C": {"log10_of_the_rate_per_s": {"ωB97M-V": -6.8, "PBE0-D3(BJ)": -5.6, "r²SCAN-D4": -3.9, "ωB97M(2)": -6.7, "CCSD(T)": -6.4}, "spread_across_methods_in_powers_of_ten": 2.9, "in_ωB97M-V": {"set_by": "the products' parting", "ΔH_kJ_per_mol": 277, "log10_of_the_prefactor_of_exp(−ΔH/RT)_per_s": 18.4}}, "400 °C": {"log10_of_the_rate_per_s": {"ωB97M-V": -3.0, "PBE0-D3(BJ)": -2.0, "r²SCAN-D4": -0.5, "ωB97M(2)": -3.0, "CCSD(T)": -2.7}, "spread_across_methods_in_powers_of_ten": 2.5, "in_ωB97M-V": {"set_by": "the products' parting", "ΔH_kJ_per_mol": 276, "log10_of_the_prefactor_of_exp(−ΔH/RT)_per_s": 18.4}}}, "species": [{"species": "InMe2(Me-amd)", "name": "(N,N'-dimethylacetamidinato)dimethylindium", "formula": "C6H15InN2", "spin": "singlet", "starts_relaxed": {"by the learned potential": 24, "by DFT, until clearly higher": 1}, "in_PBE0-D3(BJ)": {"bonds_to_the_centre": [{"ligand": "Me", "count": 2, "distances_Å": {"In–C": 2.154}, "bond_order": 0.84, "relaxed_force_constant_N_per_m": 191, "ligand's_intrinsic_charge_e": -0.33}, {"ligand": "Me-amd", "count": 1, "binds": "by 2 of its 2 possible donor atoms", "distances_Å": {"In–N": [2.226, 2.229]}, "sum_of_those_bonds'_orders": 0.94, "ligand's_intrinsic_charge_e": -0.34}], "angles_degrees": {"C–In–C": [131], "C–In–N": [111], "N–In–N": [60]}, "centre's_charge_e": {"intrinsic": 1.01, "Bader": 1.41}, "dipole_moment_D": 2.1, "highest_filled_level_eV": -5.78, "orbital_gap_eV": 5.42, "zero_point_energy_kJ_per_mol": 529.2, "entropy_at_298_K_J_per_mol_K": 506, "strongest_harmonic_infrared_bands_[cm⁻¹,km/mol]": [[730, 78], [1273, 79], [1436, 133], [1607, 468], [2989, 225]], "atoms_Å": "In 0.000 0.000 0.000; C 1.269 -1.522 0.845; H 1.935 -1.101 1.600; H 0.673 -2.303 1.318; H 1.872 -1.971 0.056; C -1.398 1.354 0.924; H -0.917 1.938 1.710; H -1.793 2.036 0.171; H -2.229 0.806 1.370; C -1.602 -1.408 -2.763; N -0.683 -0.573 -2.043; C 0.174 0.240 -2.634; C 0.293 0.398 -4.116; N 0.938 0.921 -1.796; C 1.924 1.857 -2.252; H -2.202 -1.972 -2.048; H -2.301 -0.838 -3.387; H -1.100 -2.142 -3.406; H 1.300 0.125 -4.441; H 0.140 1.442 -4.395; H -0.424 -0.217 -4.654; H 2.685 1.397 -2.896; H 1.489 2.698 -2.808; H 2.445 2.277 -1.392"}}, {"species": "InMe(Me-amd)", "name": "(N,N'-dimethylacetamidinato)(methyl)indium", "formula": "C5H12InN2", "spin": "doublet", "⟨S²⟩_in_ωB97M-V": 0.754, "starts_relaxed": {"by the learned potential": 24, "by DFT, until clearly higher": 1}, "in_PBE0-D3(BJ)": {"bonds_to_the_centre": [{"ligand": "Me", "count": 1, "distances_Å": {"In–C": 2.196}, "bond_order": 0.88, "relaxed_force_constant_N_per_m": 150, "ligand's_intrinsic_charge_e": -0.3}, {"ligand": "Me-amd", "count": 1, "binds": "by 2 of its 2 possible donor atoms", "distances_Å": {"In–N": [2.239, 2.242]}, "sum_of_those_bonds'_orders": 0.98, "ligand's_intrinsic_charge_e": -0.33}], "angles_degrees": {"C–In–N": [111], "N–In–N": [59]}, "centre's_charge_e": {"intrinsic": 0.62, "Bader": 0.95}, "centre's_intrinsic_spin_population": 0.74, "dipole_moment_D": 2.38, "highest_filled_level_eV": -4.72, "orbital_gap_eV": 2.73, "zero_point_energy_kJ_per_mol": 434.2, "entropy_at_298_K_J_per_mol_K": 470, "strongest_harmonic_infrared_bands_[cm⁻¹,km/mol]": [[1265, 75], [1435, 128], [1595, 374], [2989, 230], [3040, 43]], "atoms_Å": "In 0.000 0.000 0.000; C 1.440 0.396 -1.611; H 1.461 -0.444 -2.304; H 2.418 0.522 -1.145; H 1.161 1.301 -2.148; C 1.379 -2.475 2.054; N 0.963 -1.159 1.660; C 1.070 -0.097 2.437; C 1.647 -0.125 3.816; N 0.613 1.020 1.896; C 0.630 2.274 2.591; H 2.455 -2.538 2.260; H 0.846 -2.848 2.937; H 1.171 -3.169 1.239; H 2.443 0.617 3.907; H 0.879 0.139 4.546; H 2.048 -1.103 4.073; H 0.180 3.039 1.959; H 1.646 2.612 2.833; H 0.058 2.252 3.528"}}, {"species": "Me", "name": "methyl radical", "formula": "CH3", "smiles": "[CH3]", "spin": "doublet", "⟨S²⟩_in_ωB97M-V": 0.753}], "run_times": ["search over shapes, conformers and spins, with the learned potential OrbMol-v2, 3 runs (4 to 24 atoms): 14 to 151 s each on 4 vCPUs (AMD EPYC).", "PBE0-D3(BJ) relaxations and vibrations, in the DFT code, 2 runs (20 to 24 atoms): 303 to 335 s each on 8 vCPUs (AMD EPYC).", "single points in four functionals, with PBE0's charges and bond orders, in the DFT code, 2 runs (20 to 24 atoms): 158 to 187 s each on 8 vCPUs (AMD EPYC).", "PBE0-D3(BJ) relaxations and vibrations, in the DFT code (4 atoms): 14 s on 4 vCPUs (Intel Xeon).", "single points in four functionals, with PBE0's charges and bond orders, in the DFT code (4 atoms): 15 s on 4 vCPUs (AMD EPYC).", "PBE0 single points without and with spin–orbit coupling, in the DFT code, 2 runs (20 to 24 atoms): 24 to 92 s each on 8 vCPUs (AMD EPYC).", "CCSD(T) in a triple-zeta basis, and MP2 in a quadruple-zeta one, in the DFT code, 2 runs (20 to 24 atoms): 23 to 45 s each on one H200.", "PBE0 single points without and with spin–orbit coupling, in the DFT code (4 atoms): 3 s on 4 vCPUs (AMD EPYC).", "CCSD(T) in a triple-zeta basis, and MP2 in a quadruple-zeta one, in the DFT code (4 atoms): 4 s on 4 vCPUs (AMD EPYC).", "PBE0-D3(BJ) single points of the two unrelaxed fragments, in the DFT code (20 atoms): 10 s on 8 vCPUs (AMD EPYC)."]}